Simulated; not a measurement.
{"formula": "GaSnBiTe", "space_group": "R3m", "property": "Bader charges", "method": {"name": "r²SCAN+rVV10, with Bader's analysis of the density", "program": "our DFT code", "known_error": "In our tests on over 100 crystals, our DFT code's and VASP's mean charges of an element differed by 0.01 e in the median, and by about 0.3 e at most, in perchlorates, where our DFT code's match a calculation with all the electrons."}, "notes": ["A Bader charge is not an oxidation state: in a salt it's usually smaller, and in an alloy it also counts how the atoms share the space.", "Our own script averages the atoms' charges, and gives any maximum of the density on a bond between two like atoms of a non-metal or metalloid to those atoms.", "Electrons between the atoms, as in an electride, count as an atom's unless the density has a maximum there.", "The values leave out spin–orbit coupling."], "caution": "The crystal's structure or ground state is in some doubt; see the notes after the results.", "structure": {"cell": {"a": 4.295, "c": 25.515}, "sites": [["Ga", "3a", 0, 0, 0], ["Sn", "3a", 0, 0, 0.1021], ["Bi", "3a", 0, 0, 0.8254], ["Te", "3a", 0, 0, 0.2878]], "relaxed_in": "r²SCAN+rVV10", "starting_structure": "a calculated one from the Alexandria database"}, "values": {"mean_charges_e": {"Ga": 0.5, "Sn": 0.12, "Bi": -0.09, "Te": -0.53}, "mean_basin_volumes_Å3": {"Ga": 21.1, "Sn": 31.6, "Bi": 39.8, "Te": 43.4}}, "ground_state": {"method": "r²SCAN+rVV10", "program": "our DFT code", "energy_above_hull_meV_per_atom": 78, "magnetic_order": "none"}, "notes_on_the_results": {"notes": ["The remaining notes are on the crystal's structure and ground state.", "The ground state's bands, in r²SCAN+rVV10, touch or overlap only slightly, and that functional can close a real gap.", "Spin–orbit coupling takes the ground state's density of states at the Fermi level from 0.04 to 0.11 per eV per atom."]}, "run_times": {"this_property": ["Our DFT code, r²SCAN+rVV10 single point with Bader charges (4 atoms, 338 k-points): 17 s on 4 vCPUs (AMD EPYC)."]}}